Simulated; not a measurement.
{"formula": "Sc6GeTe2Se3", "space_group": "C2/m", "property": "band gap", "method": {"name": "HSE06, without phonons or spin–orbit coupling, but for the values that name the coupling", "program": "dft", "known_error": "In our tests HSE06 closed several narrow gaps, of up to 0.3 eV, and an optical one of 0.75 eV. A zero can also be false where the real crystal has a lower symmetry."}, "notes": ["The calculation keeps the crystal's symmetry, so it could miss a gap that needs orbitals or charges to order, or atoms to pair."], "values": {"band_gap_eV": 0.0, "band_gap_with_spin_orbit_eV": 0.0}, "structure": {"cell": {"a": 6.913, "b": 11.961, "c": 6.853, "beta": 109.58}, "sites": [["Sc", "4i", 0.2134, 0, 0.7356], ["Sc", "8j", 0.2367, 0.1511, 0.2593], ["Ge", "2a", 0, 0, 0], ["Te", "4g", 0, 0.335, 0], ["Se", "2d", 0, 0.5, 0.5], ["Se", "4h", 0, 0.1756, 0.5]], "relaxed_in": "r²SCAN", "starting_structure": "a calculated one from the Alexandria database"}, "ground_state": {"method": "r²SCAN", "program": "dft", "energy_above_hull_meV_per_atom": 36, "band_gap_eV": 0.0, "band_gap_with_spin_orbit_eV": 0.0, "magnetic_order": "none"}, "notes_on_the_results": {"notes": ["When HSE06 is made self-consistent with spin–orbit coupling, there is still no gap."]}, "run_times": {"this_property": ["HSE06 single point with band energies (12 atoms, 4×4×4 k-mesh, bands at 8 k-points): 37 s on 16 vCPUs (AMD EPYC).", "r²SCAN+SOC single point with band energies (12 atoms, 5×5×5 k-mesh, with a search for the band edges over many further k-points): 33 s on 16 vCPUs (AMD EPYC).", "HSE06+SOC single point with band energies (12 atoms, 4×4×4 k-mesh, bands at 3 k-points): 2.7 min on 32 vCPUs (AMD EPYC).", "Together these used 1.7 vCPU-hours."]}}